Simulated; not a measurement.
{"formula": "Li2MnBr6", "space_group": "P-31m", "property": "refractive index and optical absorption", "method": {"name": "r²SCAN+U+rVV10 by independent particles, moved to HSE06's gap, without excitons, local fields, phonons or spin–orbit coupling", "program": "dft", "known_error": "We have no test on magnets, and in our tests on 54 other crystals with direct gaps over 1.2 eV, it missed the refractive index measured below the gap by 3% on average."}, "notes": ["In a magnet one shift for all transitions is crude, and those within an ion's own shell, which colour many such crystals, are missing. Local fields would lower the index and the absorption most for light polarised perpendicular to its layers. In our tests on four layered semiconductors, that index less the one within the layers was 0.2 to 0.6 too high, so a large birefringence may be half the real one, and a small one many times too small or of the wrong sign.", "The onsets share the error of HSE06's gap. In our tests on 44 magnetic insulators of 3d metals, HSE06 missed the measured gap, mostly an edge of absorption, by 0.7 eV on average, and was usually too wide.", "Coordinates of k are in the reciprocal axes of the conventional cell.", "The remaining notes are on the crystal's structure and ground state.", "Another structure of this formula, one from our own calculations in space group R-3, lies 7 meV per atom below the crystal.", "In our tests on five chlorides and bromides, the gap in r²SCAN with a U was up to 1.5 eV too narrow.", "r²SCAN+U+rVV10 can choose the wrong magnetic order, or give one to a crystal that really has none."], "structure": {"cell": {"a": 6.477, "c": 6.21}, "sites": [["Li", "2c", "1/3", "2/3", 0], ["Mn", "1a", 0, 0, 0], ["Br", "6k", 0.3111, 0, 0.2337]], "relaxed_in": "r²SCAN+U+rVV10 (U = 1.7 eV on Mn)", "starting_structure": "a guess, made by putting other elements into another crystal's structure, and relaxing or resizing it with learned potentials"}, "values": {"refractive_index_at_long_wavelengths": 2.45, "electronic_permittivity": 5.98, "refractive_index_at_589_nm": 2.32, "refractive_index_at_589_nm_by_polarisation": {"across c": 2.39, "along c": 2.18}, "birefringence_at_long_wavelengths": 0.167, "birefringence_at_589_nm": 0.209, "abbe_number": null, "onset_of_direct_absorption_at_1_per_μm_eV": 1.36, "onset_above_band_gap_eV": 0.15, "onset_of_direct_absorption_at_10_per_μm_eV": 1.49, "direct_absorption_at_589_nm_per_μm": 26, "efficiency_of_an_ideal_solar_cell_0.5_μm_thick_by_direct_absorption_percent": 28.8}, "ground_state": {"method": "r²SCAN+U+rVV10", "program": "dft", "energy_above_hull_meV_per_atom": 66, "magnetic_order": "ferromagnetic"}, "notes_on_the_results": {"notes": ["Every transition is moved up by 0.63 eV, which makes the least direct gap 1.36 eV, as in HSE06. The band gap in HSE06 is 1.21 eV, and without phonons nothing is absorbed between the two.", "The transition across r²SCAN+U+rVV10's least direct gap, at a point near k = (0.09, 0.09, 0), is weak: its Kane energy 2|p|²/m is 0.08 eV, as a mean over polarisations (0.11 across c and 0.02 along c). The first transition at that point whose mean Kane energy is 1 eV or more lies 2.68 eV higher.", "The polarisations' onsets lie close together: their spread, from where one reaches 1 per μm to where all do, is 0.04 eV.", "Up to 8 eV, the mean ε₂, smoothed by 0.1 eV, has peaks of 5.7 at 1.7 eV, 5.4 at 4.0 eV and 1.1 at 6.4 eV.", "Light of 589 nm lies above the direct gap, so the index there is the real part of a complex one, which we haven't tested and which can change fast with the wavelength. The mean index doesn't rise from 656 nm to 486, where it is 2.49 and 1.98, so it has no Abbe number.", "Sunlight (AM1.5G) offers 39.3 mA/cm² above the band gap of 1.21 eV, of which a film 500 nm thick on a mirror, with no reflection at its front, absorbs 34.1 by direct transitions. With only the radiative loss of a perfect absorber with that gap, a film's efficiency would be 28.8%."]}, "run_times": {"this_property": ["HSE06 single point with band energies (9 atoms, 4×4×4 k-mesh, bands at 5 k-points, spin-polarised): 27 s on 16 vCPUs (AMD EPYC).", "r²SCAN+U+rVV10 single point with independent-particle optics (9 atoms, 288 k-points, 80 bands, k·p interpolation between the k-points, spin-polarised): 58 s on 16 vCPUs (AMD EPYC).", "r²SCAN+U+rVV10 single point with independent-particle optics (9 atoms, 288 k-points, 1 k-point for the optics, 19 empty bands, spin-polarised): 43 s on 16 vCPUs (Intel Xeon).", "Together these used 34 vCPU-minutes."]}}